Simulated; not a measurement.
{"formula": "Sr4Zr3TiO12", "space_group": "P-1", "property": "doping limits", "method": {"name": "r²SCAN supercells of the charged native defects, at one k-point, corrected for their size, and set against HSE06's band edges", "program": "VASP 6.6.1, with our DFT code for the band edges and the permittivity, and pydefect 0.10.1 for the correction", "known_error": "Where two crystals' limits differed by 0.75 eV or more, the one with the lower value had reached the higher measured carrier density in 26 of 26 p-type pairs, mostly against three oxides, and 36 of 47 n-type ones, and in wide gaps the limits can be too hopeful by 0.7 eV or more."}, "notes": ["A limit is the Fermi level at which the first of these native defects costs nothing, and says nothing of whether a dopant dissolves or is shallow.", "The remaining notes are on the crystal's structure and ground state.", "In a wide-gap oxide of Ti, V, Nb, Ta, Mo or W, the gap in r²SCAN is typically 0 to 15% below the measured edge of absorption, by our tests."], "caution": "Some of these results are doubtful; see the notes after them.", "values": {"host_band_gap_eV": 4.24, "p_type_limit_above_valence_band_eV": 1.29, "n_type_limit_below_conduction_band_eV": -0.66, "growth_for_these_limits": "the best for each doping", "are_only_lower_bounds": true}, "structure": {"cell": {"a": 5.736, "b": 5.742, "c": 8.138, "alpha": 89.94, "beta": 89.97, "gamma": 89.94}, "sites": [["Sr", "2i", 0.0022, 0.4805, 0.7416], ["Sr", "2i", 0.4975, 0.9778, 0.7421], ["Zr", "1a", 0, 0, 0], ["Zr", "1b", 0, 0, 0.5], ["Zr", "1e", 0.5, 0.5, 0], ["Ti", "1h", 0.5, 0.5, 0.5], ["O", "2i", 0.0636, 0.9849, 0.2511], ["O", "2i", 0.2023, 0.7017, 0.9663], ["O", "2i", 0.2417, 0.7264, 0.5309], ["O", "2i", 0.2735, 0.241, 0.5287], ["O", "2i", 0.2985, 0.2022, 0.9694], ["O", "2i", 0.4424, 0.4916, 0.2592]], "relaxed_in": "r²SCAN", "starting_structure": "a calculated one from the Materials Project"}, "ground_state": {"method": "r²SCAN", "program": "our DFT code", "energy_above_hull_meV_per_atom": 14, "magnetic_order": "none"}, "notes_on_the_results": {"notes": ["The limits are from vacancies of Sr, Zr, Ti and O; interstitial Sr, Zr, Ti and O; the antisites O on Sr, O on Zr, O on Ti, Sr on O, Zr on O, Zr on Sr, Ti on O, Ti on Sr, Sr on Zr and Sr on Ti. Of the sites of O, only three were calculated. Net charges are in brackets, with any spin. With its electrons paired, each is taken at its usual charges, or, if it has none, at growing charges of both signs, up to one that is too great for it, and beyond 4 only as far as its ions' full charges lead. Unpaired electrons are tried where one of those states has a level for them. A listed state needn't be the defect's stable one anywhere in the gap, and at a high charge may include carriers that the host traps beside it. The supercell has 80 atoms, and its images lie 11.5 Å apart. There, at one mean-value k-point, away from Γ, VASP relaxed 153 defect structures with PBEsol, and then, with r²SCAN, each defect's best at each charge that it held. A relaxation stops, often at its first step in the second functional, once it is predicted to gain under 4 meV more in the first or 8 meV in the second, and that gain is counted. One that runs out of steps may have up to 50 meV left. The size correction (after Kumagai and Oba) uses a static permittivity of 65 to over 200 by axis.", "Aligned by the mean electrostatic potential, HSE06's valence-band top lies 0.73 eV below r²SCAN's, and its conduction-band bottom 0.40 eV above r²SCAN's, whose gap is 3.11 eV with the supercell's settings. HSE06 can make a gap this wide too narrow, and both limits too hopeful. In our tests the limits were up to 0.7 eV too hopeful in main-group oxides and nitrides, and the gaps fell shortest in salts, while those of titanates and a tantalate were about right. The chemical potentials are bounded by the crystal's competing phases, calculated in our DFT code with r²SCAN at 0 K, and by O₂ at 1000 K and 1 bar, with free energies from CODATA and the NIST-JANAF tables. Any lower form of its own formula is ignored. These energies put the crystal 14 meV per atom above its competing phases of other formulas, which is within the functional's error, so it is taken as level with them, which narrows the chemical potentials' range or fixes them.", "p-type limit: 1.29 eV, counted from the valence-band top into the gap. With the Fermi level there, the O vacancy (2+) costs nothing. This is with chemical potentials, counted from the elements at 0 K, of −5.11 eV for Sr, −9.55 eV for Zr, −8.85 eV for Ti and −1.10 eV for O, in equilibrium with O₂ gas at 1000 K and 1 bar, solid SrTiO₃ from the Materials Project, solid SrZrO₃ from the Materials Project and solid Sr₄Ti₃O₁₀ from the Materials Project.", "In that growth, with the Fermi level at the valence-band top, the formation energies, in the order in which the donors would pin it, are −2.59 eV for the O vacancy (2+), −6.09 eV for Ti on O (6+), −1.79 eV for Zr on Sr (2+), −2.51 eV for interstitial Ti (4+), −3.32 eV for Zr on O (6+), −1.57 eV for Sr on O (4+), −0.66 eV for Ti on Sr (2+), −1.38 eV for Ti on O (5+, spin 1/2), −0.67 eV for Zr on O (5+, spin 1/2), 1.33 eV for Ti on O (4+), 3.20 eV for Zr on O (4+), 4.85 eV for Ti on O (3+, spin 1/2), 6.38 eV for O on Zr (2+, spin 1), 4.10 eV for O on Sr (+, spin 1/2), 9.10 eV for Ti on O (2+), 10.78 eV for Zr on O (2+), 7.03 eV for O on Ti (+, spin 3/2) and 7.41 eV for O on Zr (+, spin 1/2). For interstitial Sr (2+), interstitial Zr (4+), a lower form of Zr on O (4+) and a lower form of Zr on O (5+, spin 1/2) there is only a rough estimate from PBEsol, by which each would pin the Fermi level later. Around the O vacancy (2+), its nearest Ti (at first 1.99 Å away) moves about 0.25 Å outwards, and its nearest Zr (at first 2.14 Å away) moves about 0.2 Å outwards.", "n-type limit: −0.66 eV, counted from the conduction-band bottom into the gap, and so inside the band. Only with the Fermi level there would the Zr vacancy (4−) cost nothing. In a gap this wide, the error in that edge leaves it open whether n-type doping is hindered. This is with chemical potentials, counted from the elements at 0 K, of −0.82 eV for Sr, −0.97 eV for Zr, −0.28 eV for Ti and −5.39 eV for O, in equilibrium with solid SrTiO₃ from the Materials Project, solid SrZrO₃ from the Materials Project, solid Ti₂O from the Materials Project and solid Sr₄Ti₃O₁₀ from the Materials Project.", "In that growth, with the Fermi level at the conduction-band bottom, the formation energies, in the order in which the acceptors would pin it, are 2.63 eV for the Zr vacancy (4−), 1.77 eV for the Sr vacancy (2−), 1.92 eV for Sr on Zr (2−), 4.02 eV for the Ti vacancy (4−), 4.56 eV for O on Sr (4−), 2.31 eV for Sr on Ti (2−), 7.38 eV for O on Zr (5−, spin 1/2), 3.10 eV for interstitial O (2−), 10.80 eV for O on Zr (6−), 6.40 eV for O on Sr (3−, spin 1/2), 8.88 eV for O on Zr (4−), 6.78 eV for the Zr vacancy (3−, spin 1/2), 7.26 eV for the Ti vacancy (3−, spin 1/2), 10.34 eV for O on Ti (4−), 11.61 eV for O on Zr (3−, spin 1/2), 7.96 eV for O on Sr (2−), 13.04 eV for O on Ti (3−, spin 1/2), 5.11 eV for interstitial O (−, spin 1/2), 6.08 eV for Sr on Zr (−, spin 1/2), 6.37 eV for Sr on Ti (−, spin 1/2), 14.13 eV for O on Zr (2−), 15.16 eV for O on Ti (2−), 16.99 eV for O on Zr (−, spin 1/2) and 17.93 eV for O on Ti (−, spin 1/2). Where a defect costs more at a greater charge, by these energies it never takes that charge with the Fermi level in the gap. For a lower form of O on Zr (6−) there is only a rough estimate from PBEsol, by which it would pin the Fermi level later. Around the Zr vacancy (4−), its 6 nearest O (at first 2.06 to 2.11 Å away) move about 0.15 Å outwards.", "O on Sr (2+), O on Zr (4+), O on Zr (3+), O on Ti (2+) and Sr on O (5+) are left out, since each doesn't hold that charge here, and takes electrons from the valence band or from distant atoms. Sr on O (2+), Zr on O (3+), O on Ti (6−), O on Ti (5−), Sr on O (2−), Sr on O (−), Zr on O (2−), Zr on O (−), Ti on O (2−) and Ti on O (−) are left out, since each doesn't hold that charge here, and gives electrons to the conduction band or to distant atoms. Whether a defect holds a charge was tested only in PBEsol or r²SCAN, so a state that is left out might be held with the Fermi level between r²SCAN's band edge and HSE06's. The n-type limit lies beyond r²SCAN's own band edge, so such a state could pin the Fermi level sooner. Ti on Zr wasn't calculated, being neutral at the ions' usual charges. But such an added ion may take another charge, so a limit may be too hopeful. One of the runs for each of O on Zr (6−) and O on Ti (6−) gave no usable energy, so a cheaper form may have been missed. A hole or an electron in a wide orbital that is made of a band's own states is taken to move with that band's edge from r²SCAN to HSE06. The formation energies above include that change, which is 0.73 eV for the Zr vacancy (3−, spin 1/2), 0.73 eV for Sr on Zr (−, spin 1/2) and 0.73 eV for Sr on Ti (−, spin 1/2).", "A self-trapped electron in the perfect crystal, which isn't counted here, costs nothing with the Fermi level 0.28 eV below the conduction-band bottom, so by this method it pins the Fermi level there first."]}, "run_times": {"this_property": ["Our DFT code, r²SCAN single point (20 atoms, 36 k-points): 22 s on 4 vCPUs (Intel Xeon Platinum 8488C).", "Our DFT code, HSE06 single point (20 atoms, 24 k-points): 62 s on 16 vCPUs (AMD EPYC).", "Our DFT code, r²SCAN single point with band energies (20 atoms, 64 k-points, bands at 4 k-points): 23 s on 4 vCPUs (Intel Xeon Platinum 8488C).", "Our DFT code, r²SCAN DFPT Γ-point phonons, permittivity and Born charges with their ground state (20 atoms, 36 k-points, further k-points of its own for the field's response): 3.0 min on 4 vCPUs (Intel Xeon 6975P-C).", "Our DFT code, r²SCAN DFPT Γ-point phonons with their ground state (20 atoms, 150 k-points): 2.1 min on 16 vCPUs (AMD EPYC).", "pydefect, finite-size charge corrections, 196 runs: 2 to 6 s each on 4 vCPUs, summing to 9.8 min.", "Its runs, timed or not, include those on the perfect crystal, and any on an element, but not those behind its hull of competing phases."]}}